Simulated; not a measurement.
{"step": "MoH* → Mo* + H*", "face": "Mo₅Si₃(110)", "about": "Part of a network of reactions for the thermal atomic layer deposition of Mo5Si3 on itself. The slab was cut from the crystal at rev-vdW-DF2's lattice (a = 9.661, c = 4.905 Å), and is 6.8 Å thick, with its lowest 39% of atoms held and Si outermost. In rev-vdW-DF2 it had the lowest surface energy of 18 endings of 3 low-index faces that aren't polar, each in its smallest cell, at chemical potentials midway between those of the film's equilibria with its two neighbouring solids. In rev-vdW-DF2's tests of this slab with Cl, CO and an adatom, a finer k-mesh than the energies' moved an energy of adsorption by up to 0.01 eV (0.7%), a wider cell (where the site was the same) by 0.010 eV (0.5%), and more held layers by 0.11 eV (5.8%), where the percentages are of those energies' mean size.", "method": "Plane-wave PAW DFT in our DFT code. rev-vdW-DF2 made the structures and vibrations, from starts that learned potentials proposed, and r²SCAN+rVV10, optB88-vdW and RPBE are single points on those structures. optB88-vdW is close kin to rev-vdW-DF2, so their agreement shows little, and RPBE has no dispersion, so it binds large fragments too weakly. A star marks what is adsorbed. Each fragment is alone in its cell on a clean face, where a film that grows is crowded and rough. Energies are electronic, with no zero-point energy unless they say so. The slab is Mo30Si24, with its lowest 21 atoms held, in a cell of 1.01 nm² by 22.5 Å, with a dipole correction. Its k-mesh is 2×2 shifted for structures and 3×3 for energies, which are extrapolated from a Gaussian smearing of 0.2 eV. Each energy had a search for lower electronic states. rev-vdW-DF2's also tested for a magnet, and the other methods have spin only where it found one. Wavenumbers are with the slab held still, so by the reduced mass the stretch of a bond to one of its atoms is too low, by up to about half where that atom is much the lighter. Reactants and products are each at their lowest found, and apart, from runs that aren't among those timed here. Atoms count as bonded within 1.22 times the sum of their covalent radii plus 0.1 Å, and hollows of different stacking aren't told apart.", "search": "The learned potential PET-MAD began 18 scans and 40 guesses with the bonds half made, and refined the lowest, which it also tried at 24 other places. Another learned potential climbed from 32 copies of the lowest tops. DFT tried 2 of the lowest paths, and a lower one may exist. Moves between sites and conformers are taken to be faster than the step. One calculator jumped between all these structures, which is the likely cause of any warning on its trajectory's energy.", "known_errors": ["Against 15 barriers of small molecules on Ru, Rh, Ir and NiAl, derived from measurements (three are those of functionals that match molecular beams, one of them RPBE), the mean absolute error was 0.41 eV (46% of the mean size) in rev-vdW-DF2, 0.50 (55%) in r²SCAN+rVV10, 0.35 (39%) in optB88-vdW and 0.16 (18%) in RPBE. On average rev-vdW-DF2 put the 7 from the gas 0.56 eV (77%) too low, the 5 splittings on the surface 0.29 eV (31%) too low and the 3 recombinations 0.28 eV (22%) too high. In rev-vdW-DF2, 29 differences between them of over 0.2 eV (0.87 on average) were 58% off, and 86% had the right sign. So rev-vdW-DF2 missed our pass mark (0.2 eV and 25%, with differences under 50% off and 85% right in sign). RPBE met it. Trends between faces are barely tested. No measured case had a halogen, a precursor or a large ligand, or was on Mo or a silicide.", "In all 26 whole reactions that were checked against tabulated enthalpies (of metal halides, carbonyls and RuO₄), all four methods put the way from the gaseous precursor to the film too far uphill, by a mean 1.6 to 1.9 eV a molecule (47% to 57% of the mean size). Their spread doesn't show this error, and how it's shared among the steps is unknown.", "A random 162 steps were searched again on PET-MAD alone, about three times as hard and from another seed. In rev-vdW-DF2 its top was over 0.1 eV lower (about 14% of a typical barrier) in 24, and that much higher in 11. Only 10 of the lower ones were converged saddles that lead to the products, and those were at most 0.5 eV lower.", "As a test of the program alone, VASP made r²SCAN+rVV10 single points on the same structures for 1099 steps of smaller fragments without spin. Its barriers differed from our DFT code's by a mean 0.004 eV (0.6% of their mean size), and by at most 0.03."], "outcome": "The top is a saddle that was converged on DFT's forces, with a negative curvature along its mode. DFT relaxations from its two sides gave the structures before and after it. Those could stop at 0.05 eV/Å, so either may be a shelf and no true minimum. It's the highest point of a path of several stages, not all of which DFT followed. The reactants are still whole on both sides of this saddle, so it only changes how they're bound. ", "top_above_the_reactants_eV": {"rev-vdW-DF2": 0.02, "r²SCAN+rVV10": 0.01, "optB88-vdW": 0.02, "RPBE": 0.02, "range": "0.01 eV, of values near zero (0.01 eV without RPBE)"}, "reaction_energy_eV": {"rev-vdW-DF2": 0.06, "r²SCAN+rVV10": 0.06, "optB88-vdW": 0.06, "RPBE": 0.04, "range": "0.02 eV, of values near zero (0.00 eV without RPBE)", "signs": "agree"}, "rates": {"about": "By transition-state theory, at kT/h over the highest in free energy of the top and the two sides, with no tunnelling, diffusion or count of equivalent paths. Where two fragments meet, a constant is per site, and is to be multiplied by both coverages. The adsorbate's atoms vibrate harmonically on a rigid slab, with imaginary modes and those under 50 cm⁻¹ raised to that, which understates the entropy of what is loosely bound.", "°C": [200, 300, 400], "forward": {"rev-vdW-DF2_zero_point_change_to_the_top_eV": -0.04, "rev-vdW-DF2_prefactor_over_the_top_at_300_°C_per_s": "5.1e+12", "log10_rate_constant_per_s": {"rev-vdW-DF2": [12.2, 12.4, 12.5], "r²SCAN+rVV10": [12.1, 12.3, 12.5], "optB88-vdW": [12.2, 12.4, 12.5], "RPBE": [12.4, 12.5, 12.7], "range": [0.3, 0.2, 0.2], "range_without_RPBE": [0.1, 0.1, 0.0]}}, "backward": "In every method its free energy only falls, so it's at the theory's ceiling of kT/h, about 1e13 per s."}, "in_rev-vdW-DF2": {"apart": {"MoH*": "Mo to 3 Mo and 3 Si; H to 1 Mo", "Mo*": "Mo to 3 Mo and 3 Si", "H*": "H to 2 Mo"}, "along_the_path": {"before": {"eV_against_the_top_on_the_structures_mesh": -0.01, "parting_Mo1–H2_Å": 1.97, "bonded": "Mo to 3 Mo and 3 Si; H to 1 Mo"}, "top": {"eV_against_the_top_on_the_structures_mesh": 0.0, "parting_Mo1–H2_Å": 2.14, "bonded": "Mo to 3 Mo and 3 Si; H to 1 Mo"}, "after": {"eV_against_the_top_on_the_structures_mesh": 0.0, "parting_Mo1–H2_Å": 2.31, "bonded": "Mo to 3 Mo and 3 Si; H to 2 Mo"}}, "at_the_top": {"bonds_to_the_slab_Å": {"Mo1–Si(s)": [2.37, 2.41, 2.51], "Mo1–Mo(s)": [2.63, 2.89, 3.23], "H2–Mo(s)": [1.85]}, "own_bonds_Å": {"Mo1–H2": 2.14}, "bader_charge_e": -0.25, "bader_charges_e": {"Mo1": 0.15, "H2": -0.4}, "work_function_eV": {"clean": 4.92, "with_it": 4.52}, "d_band_centre_of_the_bonded_atoms_when_clean_eV": -0.35, "largest_move_of_a_slab_atom_Å": 0.24, "wavenumbers_cm-1": "100 189 198 211 675 1383", "structure_Å": "Mo1 0.00 0.00 0.68; H2 -2.11 0.34 0.63; Mo(s) 0.87 0.54 -2.03; Si(s) -0.75 -1.42 -1.06; Mo(s) -1.67 1.36 -0.85; Mo(s) 1.92 -1.98 -1.01; Si(s) 2.41 0.41 0.12; Si(s) 0.75 2.21 0.06"}}, "notes": ["In rev-vdW-DF2, r²SCAN+rVV10, optB88-vdW the top lies below the reactants or the products, so the barrier is only the rise to the higher of those."], "doubts": ["Some of these results are doubtful; see the notes after them."], "notes_on_the_results": {"doubts": ["On a rigid slab the saddle has no imaginary mode, so its lowest one is left out of the rates."]}, "run_times": ["a search for a fragment's poses with the learned potential PET-MAD (56 atoms): 121 s on 16 vCPUs (AMD EPYC).", "a search for a step's saddles with the learned potential PET-MAD (56 atoms): 705 s on 16 vCPUs (Intel Xeon).", "rev-vdW-DF2 search for a saddle and its ends in our DFT code, with the learned potential PET-MAD choosing the steps, 2 runs (56 atoms): 420 to 663 s each on 16 vCPUs (AMD EPYC, Intel Xeon).", "rev-vdW-DF2 relaxation of a slab in our DFT code (54 atoms): 20 s on 16 vCPUs (AMD EPYC).", "rev-vdW-DF2 single point on a slab in our DFT code, with a search for lower electronic states, 3 runs (54 to 56 atoms): 14 to 160 s each on 16 vCPUs (AMD EPYC, Intel Xeon).", "r²SCAN+rVV10 single point on a slab in our DFT code, with a search for lower electronic states, 2 runs (54 to 56 atoms): 105 to 111 s each on 16 vCPUs (AMD EPYC, Intel Xeon).", "optB88-vdW single point on a slab in our DFT code, with a search for lower electronic states, 2 runs (54 to 56 atoms): 19 to 22 s each on 16 vCPUs (AMD EPYC).", "RPBE single point on a slab in our DFT code, with a search for lower electronic states, 2 runs (54 to 56 atoms): 16 to 26 s each on 16 vCPUs (AMD EPYC).", "searches for saddles and their ends with a learned potential, and not DFT (56 atoms): 10 s on one shared H100.", "rev-vdW-DF2 force constants of an adsorbate by finite differences in our DFT code (56 atoms): 259 s on 16 vCPUs (Intel Xeon)."]}